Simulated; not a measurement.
{"formula": "Ca10Pt7Ge3", "space_group": "P6_3/mcm", "property": "relaxed structure and formation energy", "method": {"name": "r²SCAN", "program": "our DFT code", "known_error": "On alloys and other crystals with few anions or none in our tests, it missed measured formation enthalpies by 0.05 eV per atom and volumes by 1.5% on average. Its competing phases and elements may have used any of our builds. Put on one zero, their energies agreed within 0.13 meV per atom in nine of ten, but about one magnetic run in fifty ended in another state."}, "notes": ["A learned potential took the relaxation's first steps, and DFT finished it. No distortion of lower symmetry was looked for, except any that an order of spins or orbitals brings, so the crystal may be unstable against one.", "The values with spin–orbit coupling rest on a further run, with no atom moved. All the others leave it out. In our tests on six compounds, our DFT code and VASP differed by 0.01 eV per atom on average in the coupling's effect on the formation energy.", "The hull is built from a list of measured and predicted phases of these elements, in the same method. Most of those were relaxed by a learned potential and then loosely by DFT, which in a few left the potential's cell as it was.", "In our tests the cohesive energies of 22 transition metals missed by 0.4 eV per atom on average, and a compound carries its elements' errors in proportion.", "A label such as Ca1 counts that element's sites, in the structure's order.", "The formation energy is relative to fcc Ca, fcc Pt and diamond Ge.", "Our list of phases has no other structure of this formula, so none was compared."], "caution": "Some of these results are doubtful; see the notes after them.", "structure": {"cell": {"a": 8.792, "c": 13.955}, "sites": [["Ca", "4c", "1/3", "2/3", 0.25], ["Ca", "4d", "1/3", "2/3", 0], ["Ca", "12k", 0.2561, 0, 0.1085], ["Pt", "2a", 0, 0, 0.25], ["Pt", "12k", 0.4151, 0, 0.5906], ["Ge", "6g", 0.7065, 0, 0.25]], "relaxed_in": "r²SCAN", "before_relaxation": {"source": "a measured one from the Crystallography Open Database", "space_group": "P6_3/mcm", "cell": {"a": 8.806, "c": 13.89}, "sites": [["Ca", "4c", "1/3", "2/3", 0.25], ["Ca", "4d", "1/3", "2/3", 0], ["Ca", "12k", 0.2536, 0, 0.1064], ["Pt", "2a", 0, 0, 0.25], ["Pt", "12k", 0.4148, 0, 0.5908], ["Ge", "6g", 0.707, 0, 0.25]]}}, "values": {"formation_energy_eV_per_atom": -0.977, "energy_above_hull_meV_per_atom": 0, "cohesive_energy_eV_per_atom": 4.59, "band_gap_eV": 0.0, "states_at_fermi_level_per_eV_per_atom": 0.18, "unenhanced_sommerfeld_coefficient_mJ_per_K2_per_mol_of_atoms": 0.43, "density_g_per_cm3": 7.05, "volume_Å3_per_atom": 23.35, "magnetic_order": "none", "formation_energy_with_spin_orbit_eV_per_atom": -0.947, "band_gap_with_spin_orbit_eV": 0.0, "states_at_fermi_level_with_spin_orbit_per_eV_per_atom": 0.22, "dimensions_of_bonding": 3, "is_polar": false, "nearest_neighbours_Å": {"Pt–Ge": 2.47, "Ca–Pt": 2.9, "Ca–Ge": 3.12}, "neighbours": {"Ca1": "3 Ge at 3.12 Å, 6 Pt at 3.46 Å and 8 Ca (2 at 3.49 and 6 at 3.87 Å)", "Ca2": "6 Pt at 2.93 Å and 2 Ca at 3.49 Å", "Ca3": "5 Pt at 2.90 to 3.20 Å, 2 Ge at 3.13 Å and 9 Ca at 3.65 to 3.95 Å", "Pt1": "3 Ge at 2.58 Å and 6 Ca at 2.99 Å", "Pt2": "1 Ge at 2.47 Å, 8 Ca at 2.90 to 3.46 Å and 1 Pt at 2.94 Å", "Ge": "3 Pt (2 at 2.47 and 1 at 2.58 Å) and 6 Ca (2 at 3.12 and 4 at 3.13 Å)"}, "lowest_mixture_of_other_formulas": [{"formula": "Ca3Pt2", "space_group": "R-3", "share_of_atoms": 0.438, "formation_energy_eV_per_atom": -0.911, "structure_is_from": "the Materials Project"}, {"formula": "Ca3Pt2Ge2", "space_group": "Pbcm", "share_of_atoms": 0.438, "formation_energy_eV_per_atom": -0.984, "structure_is_from": "Alexandria"}, {"formula": "Ca2Pt2Ge", "space_group": "C2/c", "share_of_atoms": 0.125, "formation_energy_eV_per_atom": -1.033, "structure_is_from": "the Materials Project"}], "energy_above_that_mixture_meV_per_atom": -18}, "measured": ["Measured at an unlisted temperature: a = 8.806 Å and c = 13.890 Å (Doverbratt et al., Inorganic Chemistry, 2012; COD 4330961). The relaxed volume is 0.1% larger. In the measured cell, the relaxed fractional coordinates put every atom within 0.04 Å of its measured place.", "Measured: volume 23.32 Å³/atom (293 K, diffraction)."], "notes_on_the_results": {"notes": ["The states at the Fermi level are averaged over about 0.1 eV. Its bands overlap so little that this average may be what gives it most of them, so they and the Sommerfeld coefficient are only rough.", "The relaxed crystal is itself among the listed phases, and the Materials Project or the COD lists a sample in its space group.", "No lower state came from starting with parallel spins.", "It has no gap, as the valence and conduction bands overlap, by at least 0.17 eV.", "With spin–orbit coupling it has no gap, as the valence and conduction bands overlap by at least 0.15 eV. Without it there is none, as they overlap by at least 0.17 eV. The two overlaps come from different k-points, so a change in them needn't all be the coupling's.", "Its bands, in r²SCAN, touch or overlap only slightly, and that functional can close a real gap."]}, "run_times": {"relaxation_and_ground_state": ["The learned potential PET-MAD, first guess at the structure, which DFT may not use (40 atoms): 15 s on 4 vCPUs (AMD EPYC).", "Our DFT code, r²SCAN single point, 5 runs (40 atoms): from 11 s (48 k-points, light settings) to 37 s (144 k-points) on 16 vCPUs (AMD EPYC), summing to 2.1 min.", "Our DFT code, r²SCAN relaxation (40 atoms, 75 k-points, 5 steps): 37 s on 16 vCPUs (AMD EPYC).", "Our DFT code, r²SCAN single point with band energies, 3 runs (40 atoms, 75 k-points): from 27 s (bands at 14 k-points) to 53 s (bands at 48 k-points) on 16 vCPUs (AMD EPYC), summing to 2.0 min.", "Our DFT code, r²SCAN single point with density of states (40 atoms, 48 k-points, 384-point k-mesh for the density of states): 44 s on 16 vCPUs (AMD EPYC).", "Our DFT code, r²SCAN+SOC single point with density of states (40 atoms, 48 k-points, 384-point k-mesh for the density of states): 2.7 min on 16 vCPUs (AMD EPYC).", "Our DFT code, r²SCAN+SOC single point with band energies (40 atoms, 48 k-points, bands at 11 k-points): 1.7 min on 16 vCPUs (AMD EPYC).", "Together these used 2.6 vCPU-hours."]}}